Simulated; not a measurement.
{"formula": "NaMnCm3Ti3O12", "space_group": "P1", "property": "altermagnetism and spin splitting", "method": {"name": "r²SCAN+U (U = 1.7 eV on Mn and 1.4 eV on Ti)", "program": "dft", "known_error": "Its classing of a given order agreed with a second analysis for all 137 antiferromagnets in our tests, so it is as sure as the calculated order and structure."}, "notes": ["These values belong to the calculated collinear order, which may well not be the real one, and another order would have others.", "The values leave out spin–orbit coupling.", "The remaining notes are on the crystal's structure and ground state.", "One compound that might be among its lowest competing phases, Na₅Mn₆Cm₁₁Ti₁₀O₄₈ (structure by analogy, space group P1, with 80 atoms in its primitive cell), went uncalculated, so the energy above the hull may be too low.", "Nearly all the compounds of Cm from which the hull is built are copies of like elements' compounds, so a missing competing phase is likelier than usual.", "In our tests on oxides, the gap in r²SCAN with a U missed measured ones by 0.5 eV on average, and was about as often too wide as too narrow.", "r²SCAN+U can choose the wrong magnetic order, or give one to a crystal that really has none."], "structure": {"cell": {"a": 5.421, "b": 5.623, "c": 7.787, "alpha": 89.95, "beta": 90.09, "gamma": 90.09}, "sites": [["Na", "1a", -0.0004, 0.0163, 0.006], ["Mn", "1a", 0.5057, 0.9896, 0.243], ["Cm", "1a", 0.016, 0.9274, 0.4897], ["Cm", "1a", 0.4903, 0.4296, 0.4943], ["Cm", "1a", 0.5199, 0.5479, 0.008], ["Ti", "1a", 0.0085, 0.4713, 0.7501], ["Ti", "1a", 0.0028, 0.4785, 0.2384], ["Ti", "1a", 0.5192, 0.986, 0.7604], ["O", "1a", 0.0911, 0.4566, 0.9961], ["O", "1a", 0.1955, 0.2064, 0.3106], ["O", "1a", 0.208, 0.2036, 0.6946], ["O", "1a", 0.2841, 0.6932, 0.7004], ["O", "1a", 0.2889, 0.6769, 0.2977], ["O", "1a", 0.415, 0.9554, 0.9839], ["O", "1a", 0.5968, 0.0122, 0.5146], ["O", "1a", 0.6988, 0.2893, 0.7937], ["O", "1a", 0.6999, 0.3094, 0.216], ["O", "1a", 0.7836, 0.7692, 0.7946], ["O", "1a", 0.814, 0.7658, 0.2105], ["O", "1a", 0.9143, 0.5085, 0.5083]], "relaxed_in": "r²SCAN+U (U = 1.7 eV on Mn and 1.4 eV on Ti)", "starting_structure": "a guess, made by putting other elements into another crystal's structure, with its cell estimated from like compounds, by learned potentials and a fit to DFT's volumes"}, "values": {"is_altermagnet": false, "largest_spin_moment_within_a_sphere_μB": 6.38}, "ground_state": {"method": "r²SCAN+U", "program": "dft", "energy_above_hull_meV_per_atom": 11, "magnetic_order": "antiferromagnetic"}, "notes_on_the_results": {"notes": ["In the calculated order, spins are opposed in all of the Cm3–Mn pairs at 3.09 Å and in all of the Cm2–Mn pairs at 3.16 Å. An element's sites are numbered as they come in the structure. The real crystal's pattern can be another.", "It isn't an altermagnet, since a translation takes one spin's atoms to the other's, which makes the two spins' bands the same at every k-point. None of the orders that were searched is one."]}}